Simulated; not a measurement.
{"formula": "Pd9AgZn2", "space_group": "P4/mmm", "property": "relaxed structure and formation energy", "method": {"name": "r²SCAN", "program": "dft", "known_error": "On alloys and other crystals with few anions or none in our tests, it missed measured formation enthalpies by 0.05 eV per atom and volumes by 1.5% on average. Its competing phases and elements may have used any of our builds. Put on one zero, their energies agreed within 0.13 meV per atom in nine of ten, but about one magnetic run in fifty ended in another state."}, "notes": ["A learned potential took the relaxation's first steps, and DFT finished it. No distortion of lower symmetry was looked for, except any that an order of spins or orbitals brings, so the crystal may be unstable against one.", "The hull is built from a list of measured and predicted phases of these elements, in the same method. Most of those were relaxed by a learned potential and then loosely by DFT, which in a few left the potential's cell as it was.", "In our tests the cohesive energies of 22 transition metals missed by 0.4 eV per atom on average, and a compound carries its elements' errors in proportion.", "The states at the Fermi level are averaged over about 0.1 eV.", "A label such as Pd1 counts that element's sites, in the structure's order.", "The formation energy is relative to fcc Pd (ferromagnetic in r²SCAN, unlike the real metal; the moments lower that metal by about 10 meV per Pd atom), fcc Ag and hcp Zn.", "Our list of phases has no other structure of this formula, so none was compared."], "values": {"formation_energy_eV_per_atom": -0.228, "energy_above_hull_meV_per_atom": 27, "cohesive_energy_eV_per_atom": 3.79, "band_gap_eV": 0.0, "states_at_fermi_level_per_eV_per_atom": 0.94, "unenhanced_sommerfeld_coefficient_mJ_per_K2_per_mol_of_atoms": 2.22, "density_g_per_cm3": 11.17, "volume_Å3_per_atom": 14.82, "magnetic_order": "none", "dimensions_of_bonding": 3, "is_polar": false, "nearest_neighbours_Å": {"Pd–Pd": 2.72, "Pd–Zn": 2.72, "Pd–Ag": 2.77}, "neighbours": {"Pd1": "4 Ag at 2.77 Å and 8 Pd at 2.81 Å [cuboctahedron]", "Pd2": "4 Zn at 2.72 Å and 8 Pd (4 at 2.73 and 4 at 2.77 Å) [cuboctahedron]", "Pd3": "8 Pd (4 at 2.72 and 4 at 2.73 Å) and 4 Zn at 2.77 Å [cuboctahedron]", "Pd4": "8 Pd (2 at 2.72, 4 at 2.77 and 2 at 2.81 Å), 2 Zn at 2.72 Å and 2 Ag at 2.81 Å [cuboctahedron]", "Ag": "12 Pd (4 at 2.77 and 8 at 2.81 Å) [cuboctahedron]", "Zn": "12 Pd (8 at 2.72 and 4 at 2.77 Å) [cuboctahedron]"}, "shortest_distances_of_other_pairs_Å": {"Zn–Zn": 3.78, "Ag–Zn": 3.9, "Ag–Ag": 3.92}, "lowest_mixture_of_other_formulas": [{"formula": "Pd8Zn", "space_group": "I4/mmm", "share_of_atoms": 0.5, "formation_energy_eV_per_atom": -0.166, "structure_is_from": "OQMD"}, {"formula": "Pd2Zn", "space_group": "Pnma", "share_of_atoms": 0.333, "formation_energy_eV_per_atom": -0.48, "structure_is_from": "the Materials Project"}, {"formula": "PdAg", "space_group": "R-3m", "share_of_atoms": 0.167, "formation_energy_eV_per_atom": -0.076, "structure_is_from": "the Materials Project"}], "energy_above_that_mixture_meV_per_atom": 27}, "structure": {"cell": {"a": 3.921, "c": 11.57}, "sites": [["Pd", "1a", 0, 0, 0], ["Pd", "2e", 0, 0.5, 0.5], ["Pd", "2g", 0, 0, 0.3364], ["Pd", "4i", 0, 0.5, 0.1739], ["Ag", "1c", 0.5, 0.5, 0], ["Zn", "2h", 0.5, 0.5, 0.3368]], "relaxed_in": "r²SCAN", "before_relaxation": {"source": "a calculated one from the Alexandria database", "space_group": "P4/mmm", "cell": {"a": 3.95, "c": 11.768}, "sites": [["Pd", "1a", 0, 0, 0], ["Pd", "2e", 0, 0.5, 0.5], ["Pd", "2g", 0, 0, 0.336], ["Pd", "4i", 0, 0.5, 0.1735], ["Ag", "1c", 0.5, 0.5, 0], ["Zn", "2h", 0.5, 0.5, 0.3375]]}}, "notes_on_the_results": {"notes": ["No lower state came from starting with parallel or opposed spins. The first, coarse run had moments, which died in the relaxation."]}, "run_times": {"relaxation_and_ground_state": ["The learned potential PET-MAD, first guess at the structure, which DFT may not use (12 atoms): 12 s on 4 vCPUs (Intel Xeon).", "r²SCAN single point, 12 runs (12 atoms): from 19 s (243 k-points, light settings) to 43 s (243 k-points, spin-polarised, light settings) on 4 vCPUs (Intel Xeon), summing to 5.9 min.", "r²SCAN single point, 2 runs (12 atoms, 243 k-points, spin-polarised, light settings): 17 to 25 s each on 16 vCPUs (Intel Xeon).", "r²SCAN relaxation, 2 runs (12 atoms, 200 k-points, spin-polarised, 5 steps): 18 to 19 s each on 16 vCPUs (Intel Xeon).", "r²SCAN single point with band energies (12 atoms, 256 k-points, bands at 126 k-points): 13 s on 16 vCPUs (Intel Xeon).", "Together these used 49 vCPU-minutes."]}}